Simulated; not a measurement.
{"formula": "Ba4Hf3O10", "space_group": "I4/mmm", "property": "refractive index and optical absorption", "method": {"name": "r²SCAN by independent particles, moved to HSE06's gap, without excitons, local fields, phonons or spin–orbit coupling", "program": "dft", "known_error": "In our tests on 54 crystals with direct gaps over 1.2 eV, it missed the refractive index measured below the gap by 3% on average, while Abbe numbers were about a quarter too high, and absorption near the edge was often only half the measured."}, "notes": ["The remaining notes are on the crystal's structure and ground state.", "The gap in r²SCAN is typically 20 to 30% too narrow, by our tests."], "caution": "Some of these results are doubtful; see the notes after them.", "values": {"refractive_index_at_long_wavelengths": 1.99, "electronic_permittivity": 3.96, "refractive_index_at_589_nm": 2.03, "refractive_index_at_589_nm_by_polarisation": {"across c": 2.02, "along c": 2.04}, "birefringence_at_long_wavelengths": 0.017, "birefringence_at_589_nm": 0.018, "abbe_number": 41, "onset_of_direct_absorption_at_1_per_μm_eV": 5.39, "onset_above_band_gap_eV": 0.2, "onset_of_direct_absorption_at_10_per_μm_eV": 6.06, "direct_absorption_at_589_nm_per_μm": 0, "efficiency_of_an_ideal_solar_cell_0.5_μm_thick_by_direct_absorption_percent": 0.0}, "structure": {"cell": {"a": 4.175, "c": 30.162}, "sites": [["Ba", "4e", 0, 0, 0.2963], ["Ba", "4e", 0, 0, 0.4313], ["Hf", "2a", 0, 0, 0], ["Hf", "4e", 0, 0, 0.1394], ["O", "4c", 0, 0.5, 0], ["O", "4e", 0, 0, 0.0693], ["O", "4e", 0, 0, 0.2082], ["O", "8g", 0, 0.5, 0.1386]], "relaxed_in": "r²SCAN", "starting_structure": "a calculated one from the Alexandria database"}, "ground_state": {"method": "r²SCAN", "program": "dft", "energy_above_hull_meV_per_atom": 0, "magnetic_order": "none"}, "notes_on_the_results": {"notes": ["Every transition is moved up by 1.03 eV, which makes the least direct gap 5.30 eV, as in HSE06. The band gap in HSE06 is 5.19 eV, and without phonons nothing is absorbed between the two.", "The transition across r²SCAN's least direct gap, at Γ, is forbidden or nearly so: its Kane energy 2|p|²/m is under 0.01 eV. The first transition at that point whose mean Kane energy is 1 eV or more lies 0.29 eV higher.", "Some polarisation reaches 1 per μm at 5.35 eV, and at 5.59 eV all of them do, a spread of 0.25 eV. By axis, it is first reached at 5.35 eV across c and 5.59 eV along c.", "Up to 12 eV, the mean ε₂, smoothed, has a peak of 6.1 at 8.2 eV.", "Spin–orbit coupling, which is left out, narrows the least direct gap by 0.09 eV, and may move the onsets by as much.", "The onsets share the error of HSE06's gap. In our tests on crystals other than halides to which it gave 4 to 6 eV, HSE06 missed 14 measured band gaps by 0.4 eV on average, nearly always too narrow, and 28 edges of absorption by as much, either way."]}, "run_times": {"this_property": ["HSE06 single point with band energies (17 atoms, 25 k-points, bands at 3 k-points): 49 s on 16 vCPUs (Intel Xeon).", "r²SCAN single point with independent-particle optics, 2 runs (17 atoms, 81 k-points): 13 s (1 k-point for the optics, 66 empty bands) and 6.0 min (90 empty bands) on 4 vCPUs (AMD EPYC).", "Together these used 38 vCPU-minutes."]}}